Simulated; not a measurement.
{"formula": "FeIr5", "space_group": "P-62m", "property": "relaxed structure and formation energy", "method": {"name": "r²SCAN", "program": "dft", "known_error": "On magnetic metals in our tests, it missed measured formation enthalpies by 0.08 eV per atom and volumes by 2% on average. Its competing phases and elements may have used any of our builds. Put on one zero, their energies agreed within 0.13 meV per atom in nine of ten, but about one magnetic run in fifty ended in another state."}, "notes": ["A learned potential took the relaxation's first steps, and DFT finished it. No distortion of lower symmetry was looked for, except any that an order of spins or orbitals brings, so the crystal may be unstable against one.", "The values with spin–orbit coupling rest on a further run, with no atom moved and the spins started along c. All the others leave it out.", "The hull is built from a list of measured and predicted phases of these elements, in the same method. Most of those were relaxed by a learned potential and then loosely by DFT, which in a few left the potential's cell as it was.", "In our tests the cohesive energies of 22 transition metals missed by 0.4 eV per atom on average, and a compound carries its elements' errors in proportion.", "The states at the Fermi level are averaged over about 0.1 eV.", "A label such as Ir1 counts that element's sites, in the structure's order.", "The formation energy is relative to ferromagnetic bcc Fe and fcc Ir.", "r²SCAN puts the magnetic metals Cr, Fe and Co too low in energy beside many of their compounds, so one that has been made can seem unstable, most of all where that element is among its competing phases. In our tests, the formation energies of CoSb, Co₂P, Zr₂Co, HfCo₂, FeGe, FeSi and Cr₃Si lay about 0.1 to 0.2 eV per atom above measured ones, but those of Pt's alloys with Cr or Fe (CrPt₃, FePt, FePt₃ and Fe₃Pt) lay about as far below.", "r²SCAN can give a metal moments that are too large, or that the real one lacks, and can choose the wrong order."], "structure": {"cell": {"a": 4.71, "c": 4.357}, "sites": [["Fe", "1a", 0, 0, 0], ["Ir", "2c", "1/3", "2/3", 0], ["Ir", "3g", 0.3333, 0, 0.5]], "relaxed_in": "r²SCAN", "before_relaxation": {"source": "a calculated one from the Alexandria database", "space_group": "P-62m", "cell": {"a": 4.735, "c": 4.381}, "sites": [["Fe", "1a", 0, 0, 0], ["Ir", "2c", "1/3", "2/3", 0], ["Ir", "3g", 0.3306, 0, 0.5]]}}, "values": {"formation_energy_eV_per_atom": -0.017, "energy_above_hull_meV_per_atom": 69, "cohesive_energy_eV_per_atom": 6.73, "band_gap_eV": 0.0, "states_at_fermi_level_per_eV_per_atom": 1.03, "unenhanced_sommerfeld_coefficient_mJ_per_K2_per_mol_of_atoms": 2.42, "density_g_per_cm3": 20.17, "volume_Å3_per_atom": 13.95, "magnetic_order": "antiferromagnetic", "kind_of_order_is_decided_in_this_method": true, "net_moment_μB_per_formula_unit": 0.0, "formation_energy_with_spin_orbit_eV_per_atom": -0.02, "band_gap_with_spin_orbit_eV": 0.0, "states_at_fermi_level_with_spin_orbit_per_eV_per_atom": 0.95, "dimensions_of_bonding": 3, "is_polar": false, "nearest_neighbours_Å": {"Fe–Ir": 2.69, "Ir–Ir": 2.69}, "neighbours": {"Fe": "12 Ir (6 at 2.69 and 6 at 2.72 Å) [anticuboctahedron]", "Ir1": "9 Ir (6 at 2.69 and 3 at 2.72 Å) and 3 Fe at 2.72 Å [anticuboctahedron]", "Ir2": "2 Fe at 2.69 Å and 10 Ir (4 at 2.69 and 6 at 2.72 Å) [anticuboctahedron]"}, "lowest_mixture_of_other_formulas": [{"formula": "FeIr7", "space_group": "Fm-3m", "share_of_atoms": 0.889, "formation_energy_eV_per_atom": -0.071, "structure_is_from": "Alexandria"}, {"formula": "FeIr", "space_group": "Pm-3m", "share_of_atoms": 0.111, "formation_energy_eV_per_atom": -0.2, "structure_is_by_analogy": true}], "energy_above_that_mixture_meV_per_atom": 69}, "notes_on_the_results": {"notes": ["Another structure of this formula, one from Alexandria in space group Cmmm, lies 47 meV per atom below the crystal. That structure has a formation energy of −0.063 eV per atom and 13.9 Å³ per atom, and is listed with 6 atoms in its primitive cell. On its own mesh of k-points, that structure's gap is zero in r²SCAN."]}, "run_times": {"relaxation_and_ground_state": ["The learned potential PET-OMat, first guess at the structure, which DFT may not use (6 atoms): 11 s on 4 vCPUs (AMD EPYC).", "r²SCAN single point, 5 runs: from 7 s (6 atoms, 150 k-points, spin-polarised) to 25 s (6 atoms, 11×11×11 k-mesh, spin-polarised) on 4 vCPUs (AMD EPYC), summing to 72 s.", "r²SCAN single point, 3 runs (12 atoms, spin-polarised): from 14 s (256 k-points, light settings) to 16 s (726 k-points) on 16 vCPUs (AMD EPYC), summing to 44 s.", "r²SCAN relaxation, 3 runs (spin-polarised): from 12 s (6 atoms, 11×11×11 k-mesh, 4 steps) to 13 s (12 atoms, 320 k-points, 4 steps) on 16 vCPUs (AMD EPYC), summing to 38 s.", "r²SCAN single point with band energies (12 atoms, 726 k-points, bands at 128 k-points, spin-polarised): 32 s on 16 vCPUs (AMD EPYC).", "r²SCAN single point with density of states (12 atoms, 144 k-points, 1,152-point k-mesh for the density of states, spin-polarised): 10 s on 16 vCPUs (AMD EPYC).", "r²SCAN+SOC single point with density of states (12 atoms, 144 k-points, 1,152-point k-mesh for the density of states): 33 s on 16 vCPUs (AMD EPYC).", "Together these used 47 vCPU-minutes."]}}